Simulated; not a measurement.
{"formula": "La2InBi5", "space_group": "Cmmm", "property": "Bader charges", "method": {"name": "r²SCAN+rVV10, with Bader's analysis of the density", "program": "our DFT code", "known_error": "In our tests on over 100 crystals, our DFT code's and VASP's mean charges of an element differed by 0.01 e in the median, and by about 0.3 e at most, in perchlorates, where our DFT code's match a calculation with all the electrons."}, "notes": ["Sites are numbered by element in the order of the structure's list, and are given only where an element's atoms differ by 0.05 e or more.", "A Bader charge is not an oxidation state: in a salt it's usually smaller, and in an alloy it also counts how the atoms share the space.", "Our own script averages the atoms' charges, and gives any maximum of the density on a bond between two like atoms of a non-metal or metalloid to those atoms.", "Electrons between the atoms, as in an electride, count as an atom's unless the density has a maximum there.", "The values leave out spin–orbit coupling."], "values": {"mean_charges_e": {"La": 1.44, "In": -0.07, "Bi": -0.56}, "charges_of_unlike_sites_e": {"Bi1": -0.49, "Bi2": -0.58, "Bi3": -0.58}, "mean_basin_volumes_Å3": {"La": 23.8, "In": 27.3, "Bi": 33.4}}, "structure": {"cell": {"a": 9.379, "b": 10.167, "c": 5.068}, "sites": [["La", "4i", 0, 0.2339, 0], ["In", "2c", 0.5, 0, 0.5], ["Bi", "2d", 0, 0, 0.5], ["Bi", "4f", 0.25, 0.25, 0.5], ["Bi", "4g", 0.2694, 0, 0]], "relaxed_in": "r²SCAN+rVV10", "starting_structure": "a calculated one from the Alexandria database"}, "ground_state": {"method": "r²SCAN+rVV10", "program": "our DFT code", "energy_above_hull_meV_per_atom": 43, "magnetic_order": "none"}, "run_times": {"this_property": ["Our DFT code, r²SCAN+rVV10 single point with Bader charges (8 atoms, 360 k-points): 44 s on 4 vCPUs (AMD EPYC)."]}}